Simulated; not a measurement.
{"formula": "K3NaF6", "space_group": "C2/c", "property": "relaxed structure and formation energy", "method": {"name": "r²SCAN", "program": "dft", "known_error": "On oxides and halides in our tests, it missed measured formation enthalpies by 0.07 eV per atom and volumes by 1% on average. Its competing phases and elements may have used any of our builds. Put on one zero, their energies agreed within 0.13 meV per atom in nine of ten, but about one magnetic run in fifty ended in another state."}, "notes": ["A learned potential took the relaxation's first steps, and DFT finished it. No distortion of lower symmetry was looked for, except any that an order of spins or orbitals brings, so the crystal may be unstable against one.", "The hull is built from a list of measured and predicted phases of these elements, in the same method. Most of those were relaxed by a learned potential and then loosely by DFT, which in a few left the potential's cell as it was.", "A label such as K1 counts that element's sites, in the structure's order.", "The formation energy is relative to bcc K, bcc Na and F₂ molecules.", "Our list of phases has no other structure of this formula, so none was compared.", "Where the moments lie on non-metals, the gap in r²SCAN can be far narrower than a hybrid functional's.", "r²SCAN can choose the wrong magnetic order, or give one to a crystal that really has none."], "caution": "Some of these results are doubtful; see the notes after them.", "structure": {"cell": {"a": 11.237, "b": 9.118, "c": 7.29, "beta": 94.93}, "sites": [["K", "4e", 0, 0.6046, 0.25], ["K", "8f", 0.1457, 0.0758, 0.6092], ["Na", "4c", 0.25, 0.25, 0], ["F", "8f", 0.0749, 0.1609, 0.9325], ["F", "8f", 0.1633, 0.4674, 0.0786], ["F", "8f", 0.2377, 0.3541, 0.6926]], "relaxed_in": "r²SCAN", "before_relaxation": {"source": "a calculated one from the Alexandria database", "space_group": "R-3c", "cell": {"a": 9.725, "c": 14.21}, "sites": [["K", "18e", 0.3417, 0, 0.25], ["Na", "6b", 0, 0, 0], ["F", "36f", 0.0025, 0.195, 0.407]]}}, "values": {"formation_energy_eV_per_atom": -2.345, "energy_above_hull_meV_per_atom": 59, "cohesive_energy_eV_per_atom": 3.24, "band_gap_eV": 1.1, "gap_is_direct": true, "least_direct_gap_eV": 1.1, "density_g_per_cm3": 2.27, "volume_Å3_per_atom": 18.61, "magnetic_order": "antiferromagnetic", "kind_of_order_is_decided_in_this_method": false, "net_moment_μB_per_formula_unit": 0.0, "dimensions_of_bonding": 3, "is_polar": false, "nearest_neighbours_Å": {"F–F": 1.98, "Na–F": 2.15, "K–F": 2.59}, "neighbours": {"K1": "8 F (4 at 2.62, 2 at 2.76 and 2 at 2.96 Å)", "K2": "8 F at 2.59 to 3.02 Å", "Na": "6 F (2 at 2.15, 2 at 2.30 and 2 at 2.43 Å) [NaF₆ octahedron, uneven bonds, angles 84 to 96°]", "F1": "1 Na at 2.15 Å and 4 K at 2.59 to 2.67 Å", "F2": "1 F at 1.98 Å, 1 Na at 2.30 Å and 4 K at 2.62 to 3.02 Å", "F3": "1 F at 1.98 Å, 1 Na at 2.43 Å and 4 K at 2.73 to 2.79 Å"}, "shortest_distances_of_other_pairs_Å": {"K–Na": 3.32, "K–K": 3.54}, "lowest_mixture_of_other_formulas": [{"formula": "KF2", "space_group": "I4/mmm", "share_of_atoms": 0.6, "formation_energy_eV_per_atom": -2.048, "structure_is_from": "our own calculations"}, {"formula": "KF", "space_group": "Fm-3m", "share_of_atoms": 0.2, "formation_energy_eV_per_atom": -2.929, "structure_is_from": "the Materials Project"}, {"formula": "NaF", "space_group": "Fm-3m", "share_of_atoms": 0.2, "formation_energy_eV_per_atom": -2.951, "structure_is_from": "the Materials Project"}], "energy_above_that_mixture_meV_per_atom": 59}, "notes_on_the_results": {"notes": ["The crystal's relaxation began in space group R-3c with 20 atoms in the primitive cell, and didn't keep that symmetry.", "The magnetic order is undecided, since the lowest states are too close to rank with confidence.", "The gap depends on the order: in r²SCAN and on the same k-points, another state, with a net moment of 2.0 μB per formula unit, has a gap that is 0.08 eV narrower.", "Against the structure on which the magnetic orders were first compared, the lowest one's relaxation strains the crystal by up to 7.8% and shifts atoms by up to 0.32 Å.", "The band gap is direct, at a point near k = (0.09, 0.48, −0.02). The valence bands are as high at Γ, to within 0.01 eV. The conduction bands are as low at the zone-boundary point k = (0.5, 0.5, 0), to within 0.01 eV. Here k is in the reciprocal axes of the conventional cell."]}, "run_times": {"relaxation_and_ground_state": ["The learned potential PET-MAD, first guess at the structure, which DFT may not use (20 atoms): 13 s on 4 vCPUs (AMD EPYC).", "r²SCAN single point, 5 runs (20 atoms): from 14 s (50 k-points, light settings) to 39 s (32 k-points, spin-polarised) on 4 vCPUs (Intel Xeon), summing to 2.0 min.", "r²SCAN single point, 26 runs (20 atoms, spin-polarised): from 10 s (50 k-points, light settings) to 3.9 min (7×7×7 k-mesh) on 16 vCPUs (Intel Xeon), summing to 15 min.", "r²SCAN relaxation, 5 runs (20 atoms, spin-polarised): from 14 s (108 k-points, 2 steps) to 1.8 min (5×5×5 k-mesh, 9 steps) on 16 vCPUs (Intel Xeon), summing to 3.2 min.", "r²SCAN single point, 17 runs (20 atoms, 50 k-points, spin-polarised, light settings): 14 s to 1.8 min each on 16 vCPUs (Intel Xeon), summing to 15 min.", "r²SCAN single point (20 atoms, 50 k-points, spin-polarised, light settings): 80 s on 4 vCPUs (Intel Xeon).", "r²SCAN single point, 2 runs (20 atoms, 5×5×5 k-mesh, spin-polarised): 87 s to 2.0 min each on 4 vCPUs (Intel Xeon).", "r²SCAN relaxation (20 atoms, 32 k-points, spin-polarised, 5 steps): 81 s on 4 vCPUs (Intel Xeon).", "r²SCAN relaxation (20 atoms, 5×5×5 k-mesh, spin-polarised, 2 steps): 36 s on 16 vCPUs (Intel Xeon).", "r²SCAN single point with band energies, 2 runs (20 atoms, 5×5×5 k-mesh, spin-polarised): 54 s (bands at 34 k-points) and 1.8 min (bands at 67 k-points) on 16 vCPUs (Intel Xeon).", "Together these used 10 vCPU-hours."]}}